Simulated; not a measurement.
{"formula": "Li3RhO4", "space_group": "C2/m", "property": "magnetocrystalline anisotropy and orbital moments", "method": {"name": "r²SCAN with spin–orbit coupling, in the projected form, by second variation, and then self-consistently, without the spins' canting", "program": "dft", "known_error": "Our tests hardly cover such a crystal, and so don't give its error. r²SCAN has no unique form for spins that can tilt. On 60 random magnets with small cells, in the DFT code but with older PAW data and coarser k-meshes, the spin–orbit part in its multicollinear form, which we trust less, differed from the projected form's by a median of 21%, and had the other sign for 6."}, "notes": ["With 4d and 5d ions we have set three insulators against measurements, whose sizes are uncertain by a factor of two or three. For SrRu₂O₆ and NaOsO₃ r²SCAN gave the measured easy axis, but a smaller size, by up to about five times, or fifteen with canting left out. For (NH₄)₂ReF₆, with rubidium standing in for its ammonium, it gave about twice the size that a powder's susceptibility suggests, and the other sign.", "The anisotropy is for 0 K, and includes the dipolar energy. We haven't tested the orbital moments against measurements.", "An element's sites are numbered as they come in the structure.", "The remaining notes are on the crystal's structure and ground state.", "r²SCAN can choose the wrong magnetic order, or give one to a crystal that really has none."], "caution": "The crystal's structure or ground state is in some doubt; see the notes after the results.", "values": {"anisotropy_constant_MJ_per_m3": 0.091, "anisotropy_energy_meV_per_magnetic_atom": 0.04, "hard_axis": "[103]", "direction_is_clear_of_the_known_error": false, "orbital_moments_μB": {"spins along [1 0 −0.97]": {"Rh": 0.038, "O1": 0.01, "O2": 0.012}, "spins along b": {"Rh": 0.045, "O1": 0.01, "O2": 0.012}}}, "structure": {"cell": {"a": 9.658, "b": 2.994, "c": 4.97, "beta": 102.58}, "sites": [["Li", "2a", 0, 0, 0], ["Li", "4i", 0.2521, 0, 0.7645], ["Rh", "2d", 0, 0.5, 0.5], ["O", "4i", 0.1145, 0, 0.3883], ["O", "4i", 0.3807, 0, 0.1458]], "relaxed_in": "r²SCAN", "starting_structure": "a calculated one from the Open Quantum Materials Database"}, "ground_state": {"method": "r²SCAN", "program": "dft", "energy_above_hull_meV_per_atom": 0, "magnetic_order": "antiferromagnetic"}, "notes_on_the_results": {"notes": ["In the calculated order, spins are parallel out to 2.99 Å, and opposed in all of the Rh–Rh pairs at 4.97 Å and in none at 5.06 Å. The real crystal's pattern can be another.", "These values may be far off, even in sign, since it is an insulator whose Rh has 3 of one spin's d orbitals, and 1 of the other's, over 80% full. If its 4d or 5d ion has four d electrons, as its orbitals' occupations suggest, spin–orbit coupling may really cancel the moment.", "Spin–orbit coupling is added to the collinear state by second variation, and then self-consistently. In r²SCAN the spin moments within atomic spheres are Rh ±0.86, O1 ±0.04, O2 ±0.32 μB. The magnetic atoms are taken to be those of Rh. Without spin–orbit coupling, and on a rough k-mesh, the gap is about 0.8 eV. With the coupling, the narrowest in the self-consistent runs is 0.79 eV.", "The easiest direction comes out as [1 0 −0.97]. Spins along b cost 0.04 meV per magnetic atom more, and along [103], the hardest, 5.17. The barrier between the first two is K = 0.09 MJ/m³. K is less than semilocal functionals usually miss by in an insulator, so which direction is easier isn't settled.", "In meV per magnetic atom, the energy along b less that along [1 0 −0.97] is made of +0.056 from spin–orbit coupling in second variation, −0.004 from making it self-consistent and −0.013 from the dipolar fields between the atoms (without a sample's shape). Half the change in each element's spin–orbit energy is Li +0.000, Rh +0.062, O +0.003. That splits what two elements cause together equally between them, and would add up to the first part if second order were exact.", "Orbital moments are means over a site's atoms, projected on orthogonalised (Löwdin) atomic orbitals, in second variation, and positive where parallel to the atom's spin.", "The dipolar part is summed over the spin density of the run without spin–orbit coupling. It leaves out each atom's field on itself, taking an atom to be all the points that lie nearest to it. With touching spheres as the atoms, it would be −0.012 meV per magnetic atom, in place of −0.013.", "In its projected form, r²SCAN sees the spin density only along the direction that is being tested, so a tilt of the spins away from that direction has no exchange field. Symmetry lets the spins cant when they lie along some of these directions. The projected form leaves out the energy of that canting, which can exceed the whole anisotropy, and reverse its sign. Second variation in the multicollinear form, which includes canting but can also give an ion a false anisotropy, above all one of spin ½, would make the whole energy along b less that along [1 0 −0.97] +0.113 meV per magnetic atom, in place of +0.040.", "The finest k-mesh has 1,080 points, with a smearing of 0.05 eV. The directions are compared by their free energies at that smearing. The PAW data and the cutoff, of 594 eV, are the defaults of the DFT code.", "The remaining notes are on the crystal's structure and ground state.", "Without a U, the gap in r²SCAN of a compound with moments on an open d shell can be several times too narrow.", "The ground state leaves out spin–orbit coupling, which is strong on Rh, and can change or remove the moments, and with them the order and any gap."]}, "run_times": {"this_property": ["r²SCAN single point (16 atoms, 135 k-points, spin-polarised): 13 s on 16 vCPUs (Intel Xeon).", "NumPy and SciPy, dipolar sum over the spin density: 6 s on 16 vCPUs (Intel Xeon).", "r²SCAN single point with force-theorem magnetic anisotropy, continued from the converged state (16 atoms, 135 k-points, 1,080-point k-mesh for the non-self-consistent bands, spin-polarised): 2.1 min on 16 vCPUs (Intel Xeon).", "r²SCAN+SOC single point, 4 runs (16 atoms, 1,080 k-points, non-collinear): 2.8 to 3.0 min each on 16 vCPUs (Intel Xeon), summing to 12 min.", "r²SCAN single point with force-theorem magnetic anisotropy (16 atoms, 135 k-points, 1,080-point k-mesh for the non-self-consistent bands, spin-polarised): 2.6 min on 16 vCPUs (Intel Xeon).", "Together these used 4.4 vCPU-hours."]}}